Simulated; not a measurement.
{"formula": "C5H4MnN2O5", "space_group": "P2_1", "property": "magnetocrystalline anisotropy and orbital moments", "method": {"name": "r²SCAN with spin–orbit coupling, in the projected form, by second variation, without the spins' canting", "program": "dft", "known_error": "On insulators with first-row d³ or high-spin d⁵ ions in our tests, it missed the measured anisotropy by up to 0.35 meV per magnetic atom. On eight of those in the DFT code, second variation missed by up to 0.13 meV, which was half of that crystal's measured value, and gave the wrong sign for one with a tiny anisotropy. r²SCAN has no unique form for spins that can tilt. On 60 random magnets with small cells, in the DFT code but with older PAW data and coarser k-meshes, the spin–orbit part in its multicollinear form, which we trust less, differed from the projected form's by a median of 21%, and had the other sign for 6."}, "notes": ["These values belong to the calculated collinear order, which may well not be the real one, and another order would have others.", "The anisotropy is for 0 K, and includes the dipolar energy.", "The remaining notes are on the crystal's structure and ground state.", "Without a U, the gap in r²SCAN+rVV10 of a compound with moments on an open d shell can be several times too narrow.", "r²SCAN+rVV10 can choose the wrong magnetic order, or give one to a crystal that really has none."], "caution": "Some of these results are doubtful; see the notes after them.", "values": {"anisotropy_constant_MJ_per_m3": 0.019, "anisotropy_energy_meV_per_magnetic_atom": 0.02, "easy_axis": "[1 0 0.57]", "hard_axis": "b", "direction_is_clear_of_the_known_error": false}, "structure": {"cell": {"a": 7.035, "b": 7.152, "c": 7.728, "beta": 117.66}, "sites": [["Mn", "2a", 0.2183, -0.002, 0.3438], ["C", "2a", 0.0667, 0.3241, 0.044], ["C", "2a", 0.1184, 0.7422, 0.6193], ["C", "2a", 0.147, 0.8213, 0.9644], ["C", "2a", 0.2211, 0.7885, 0.8292], ["C", "2a", 0.4916, 0.8503, 0.1183], ["O", "2a", 0.0657, 0.1718, 0.4623], ["O", "2a", 0.0778, 0.3928, 0.8994], ["O", "2a", 0.2295, 0.2571, 0.1918], ["O", "2a", 0.231, 0.7757, 0.5328], ["O", "2a", 0.4559, 0.5325, 0.4479], ["N", "2a", 0.3177, 0.8616, 0.1418], ["N", "2a", 0.4394, 0.8099, 0.9316], ["H", "2a", 0.3552, 0.6127, 0.4688], ["H", "2a", 0.3447, 0.3654, 0.7693], ["H", "2a", 0.3747, 0.4299, 0.3621], ["H", "2a", 0.4531, 0.2929, 0.1228]], "relaxed_in": "r²SCAN+rVV10", "starting_structure": "a measured one from the Crystallography Open Database"}, "ground_state": {"method": "r²SCAN+rVV10", "program": "dft", "energy_above_hull_meV_per_atom": 126, "magnetic_order": "antiferromagnetic"}, "notes_on_the_results": {"notes": ["In the calculated order, spins are opposed in all of the Mn–Mn pairs at 5.04 Å and in all at 5.91 Å. The real crystal's pattern can be another.", "Spin–orbit coupling is added to the collinear state by second variation. In r²SCAN the spin moments within atomic spheres are Mn ±4.16 μB. Without spin–orbit coupling, and on a rough k-mesh, the gap is about 1.9 eV.", "The easiest direction comes out as [1 0 0.57]. Spins along [1 0 −4] cost 0.0199 meV per magnetic atom more, and along b, the hardest, 0.0249. The barrier between the first two is K = 0.0186 MJ/m³, to within about 0.0001 from the k-points and their smearing. K is less than semilocal functionals usually miss by in an insulator, so which direction is easier isn't settled.", "In meV per magnetic atom, the energy along [1 0 −4] less that along [1 0 0.57] is made of +0.0238 from spin–orbit coupling in second variation and −0.0039 from the dipolar fields between the atoms (without a sample's shape). Half the change in each element's spin–orbit energy is Mn +0.0252, C −0.0001, O −0.0006, N −0.0005, H +0.0000. That splits what two elements cause together equally between them, and would add up to the first part if second order were exact.", "Orbital moments projected on orthogonalised (Löwdin) atomic orbitals are all under 0.002 μB.", "The dipolar part is summed over the spin density of the run without spin–orbit coupling. It leaves out each atom's field on itself, taking an atom to be all the points that lie nearest to it. With touching spheres as the atoms, it would be −0.0031 meV per magnetic atom, in place of −0.0039.", "In its projected form, r²SCAN sees the spin density only along the direction that is being tested, so a tilt of the spins away from that direction has no exchange field. Symmetry lets the spins cant when they lie along some of these directions. The projected form leaves out the energy of that canting, which can exceed the whole anisotropy, and reverse its sign. Second variation in the multicollinear form, which includes canting but can also give an ion a false anisotropy, above all one of spin ½, would make the whole energy along [1 0 −4] less that along [1 0 0.57] +0.0282 meV per magnetic atom, in place of +0.0199.", "The finest k-mesh has 288 points, with a smearing of 0.05 eV. The directions are compared by their free energies at that smearing. The PAW data and the cutoff, of 594 eV, are the defaults of the DFT code."]}, "run_times": {"this_property": ["r²SCAN single point (34 atoms, 36 k-points, spin-polarised): 28 s on 8 vCPUs (Intel Xeon).", "NumPy and SciPy, dipolar sum over the spin density: 15 s on 8 vCPUs (Intel Xeon).", "r²SCAN single point with force-theorem magnetic anisotropy, continued from the converged state, 2 runs (34 atoms, 36 k-points, 288-point k-mesh for the non-self-consistent bands, spin-polarised): 4.2 to 5.2 min each on 8 vCPUs (Intel Xeon).", "Together these used 81 vCPU-minutes."]}}